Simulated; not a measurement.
{"formula": "MgCdO2", "space_group": "R-3m", "property": "infrared spectrum", "method": {"name": "r²SCAN, from the harmonic vibrations at Γ and the Born charges", "program": "dft", "known_error": "In our tests of r²SCAN on 200 measured infrared and Raman lines of 41 crystals, half of the frequencies were within 1.6% and nine in ten within 7%, soft ones worst, but no intensity was compared with a measurement."}, "notes": ["By symmetry, the optical modes are A1g + Eg, seen in Raman spectra alone; and 2A2u + 2Eu, seen in infrared spectra alone.", "Only a few kinds of bond are examined in naming a mode's motion, so it may also stretch others.", "The lines are at their harmonic, transverse frequencies. Stability away from Γ wasn't calculated. Intensities are areas, averaged over directions and for a mole of the formula as it's written. A relative one has the largest as 100, and is null where symmetry forbids the line. Brackets give the direction of the field that is absorbed. Only the main shares of the kinetic energy are given.", "The remaining notes are on the crystal's structure and ground state.", "The gap of an oxide of Zn, Cd, In or tetravalent Sn in r²SCAN is often half the real one."], "values": {"infrared_active_lines": 4, "strongest_line_cm-1": 318, "its_intensity_km_per_mol": 1557, "total_intensity_km_per_mol": 2546, "highest_polar_longitudinal_frequency_cm-1": 599, "lines": [{"frequency_cm-1": 161, "symmetry": "Eu (⊥ c)", "relative_intensity": 6, "raman_active": false, "kinetic_energy": "Mg 44%, Cd 32%, O 23%"}, {"frequency_cm-1": 286, "symmetry": "Eg", "relative_intensity": null, "raman_active": true, "kinetic_energy": "O 100%"}, {"frequency_cm-1": 300, "symmetry": "A2u (∥ c)", "relative_intensity": 33, "raman_active": false, "kinetic_energy": "O 73%, Cd 26%"}, {"frequency_cm-1": 318, "symmetry": "Eu (⊥ c)", "relative_intensity": 100, "raman_active": false, "kinetic_energy": "O 58%, Mg 41%", "motion": "stretches Mg–O"}, {"frequency_cm-1": 394, "symmetry": "A2u (∥ c)", "relative_intensity": 25, "raman_active": false, "kinetic_energy": "Mg 84%", "motion": "stretches Mg–O"}, {"frequency_cm-1": 517, "symmetry": "A1g", "relative_intensity": null, "raman_active": true, "kinetic_energy": "O 100%"}]}, "structure": {"cell": {"a": 3.139, "c": 15.717}, "sites": [["Mg", "3a", 0, 0, 0], ["Cd", "3b", 0, 0, 0.5], ["O", "6c", 0, 0, 0.2604]], "relaxed_in": "r²SCAN", "starting_structure": "a calculated one from the Open Quantum Materials Database"}, "ground_state": {"method": "r²SCAN", "program": "dft", "energy_above_hull_meV_per_atom": 59, "magnetic_order": "none"}, "notes_on_the_results": {"notes": ["The Born charges, as means over directions and each element's atoms, are 2.22 for Mg, 2.25 for Cd and −2.23 for O."]}, "run_times": {"this_property": ["r²SCAN DFPT Γ-point phonons, permittivity and Born charges with their ground state (4 atoms, 432 k-points, further k-points of its own for the field's response): 20 s on 4 vCPUs (Intel Xeon 6975P-C)."]}}